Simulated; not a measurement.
{"formula": "Hg2PCl2", "space_group": "C2/m", "property": "electric field gradients and quadrupole couplings", "method": {"name": "r²SCAN+rVV10", "program": "dft", "known_error": "These runs use's own PAW data, which differ from the ground state's."}, "notes": ["The gradients are for atoms at rest. Vzz is the tensor's principal value of largest size. A coupling is the size of eQVzz/h, for the isotope's tabulated quadrupole moment Q (Stone, IAEA, INDC(NDS)-0833, 2021). A site's number counts its element's sites in the structure's order.", "Spin–orbit coupling is left out, which can move the gradients at and beside Hg. In our tests it moved some heavy elements' by next to nothing, and Bi's in Bi₂Se₃ by over half.", "The remaining notes are on the crystal's structure and ground state.", "The gap in r²SCAN+rVV10 is typically 20 to 30% too narrow, by our tests."], "structure": {"cell": {"a": 8.66, "b": 7.97, "c": 7.685, "beta": 117.33}, "sites": [["Hg", "4e", 0.25, 0.25, 0], ["Hg", "4i", 0.2164, 0, 0.4281], ["P", "4i", 0.141, 0, 0.0858], ["Cl", "4h", 0, 0.2243, 0.5], ["Cl", "4i", 0.3946, 0, 0.7807]], "relaxed_in": "r²SCAN+rVV10", "starting_structure": "a calculated one from the Materials Project"}, "values": {"sites": {"Hg1": {"Vzz_1e21_V_per_m2": -71.9, "asymmetry": 0.15, "Vzz_axis": "towards a neighbouring P", "isotope": "201Hg", "quadrupole_coupling_size_MHz": 673, "highest_NQR_line_MHz": 338}, "Hg2": {"Vzz_1e21_V_per_m2": -46.2, "asymmetry": 0.23, "Vzz_axis": "towards a neighbouring P", "isotope": "201Hg", "quadrupole_coupling_size_MHz": 433, "highest_NQR_line_MHz": 218}, "P": {"Vzz_1e21_V_per_m2": 4.31, "asymmetry": 0.06}, "Cl1": {"Vzz_1e21_V_per_m2": 4.76, "asymmetry": 0.69, "isotope": "35Cl", "quadrupole_coupling_size_MHz": 9.41, "highest_NQR_line_MHz": 5.06}, "Cl2": {"Vzz_1e21_V_per_m2": 13.9, "asymmetry": 0.12, "isotope": "35Cl", "quadrupole_coupling_size_MHz": 27.5, "highest_NQR_line_MHz": 13.8}}}, "ground_state": {"method": "r²SCAN+rVV10", "program": "dft", "energy_above_hull_meV_per_atom": 0, "magnetic_order": "none"}, "notes_on_the_results": {"notes": ["We haven't compared a gradient at Hg1 and Hg2 with measurement, so the known error doesn't cover it."]}, "run_times": {"this_property": ["r²SCAN+rVV10 single point with electric field gradients (10 atoms, 175 k-points): 41 s on 4 vCPUs (Intel Xeon)."]}}